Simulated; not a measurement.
{"property": "core-level binding energies and their shifts (XPS)", "surface": "4H-SiC(0001), with one OH on each top Si atom", "species": "Zr(NMe2)4 (tetrakis(dimethylamido)zirconium), adsorbed whole. Its Zr is bonded to 1 O of the surface. It accepts 2 hydrogen bonds.", "series": ["Core levels after adsorption of compounds of Zr on 4H-SiC(0001), with one OH on each top Si atom, changing the ligands", "Core levels after adsorption of the compounds M(NMe2)4 on 4H-SiC(0001), with one OH on each top Si atom, changing the central atom M", "Core levels after adsorption of Zr(NMe2)4 on hydroxylated (0001) faces of semiconductors, changing the compound"], "slab": "The slab was cut from the bulk crystal, with 4 bilayers and an H-capped back. The lowest bilayer and its H are held. The best arrangements from annealing with the learned potential PET-MAD-S were at most 0.01 eV lower in DFT. Here its cell has 56 C, 48 Si, 48 H, 12 O, Zr and 4 N in all, on 0.98 nm², which makes 1.02 of the added species per nm². The full, ordered layer is an idealised ending. It ends on a hexagonally stacked bilayer, which is one of this polytype's two sorts of terrace.", "definition": "A binding energy is the energy that takes one electron out of that atom's core shell, with the other electrons relaxed and the nuclei held, as in the main line of an X-ray photoelectron spectrum (XPS). It counts from the clean face's vacuum level, with the substrate's own lines held where they are on the clean face, as spectra are aligned in practice. A measured spectrum counts from the sample's Fermi level, and so lies several eV lower, so it's the distances between the lines here, the substrate's included, that compare with one. A shift is this line less the other, so that a positive one is a higher binding energy. Its initial-state part is the change in the depth of the shell's Kohn–Sham level without a hole, and its final-state part is the rest, which is negative where the hole is better screened. Satellites, multiplets and vibrations are left out.", "method": "Plane-wave PAW DFT in VASP 6.6.1, in r²SCAN, HSE06 and PBEsol, all on that one structure, with a cutoff of 450 eV, real-space projectors, Gaussian smearing of 0.05 eV, the Γ point, and the Coulomb kernel cut off across the vacuum. The PAW files are C, Si_GW, H, O, Zr_sv and N_GW. Each energy is the difference of two self-consistent total energies, with and without the hole (ΔSCF). The hole is spherical and has no spin, and the rest of the core is frozen. The runs have no spin. The electron leaves the slab. Our own classical correction turns the thin slab, with a hole in every cell, into a thick solid with one hole. It treats the hole as a charge in a layered dielectric (after Komsa and Pasquarello, Phys. Rev. Lett. 110, 095505, 2013), whose permittivity is the slab's own answer to a field in r²SCAN. With a hole the bands' fillings are held, with few or no empty bands, so VASP's warnings of too few bands and of their order are expected. The energy is minimised until a step gains under 3 meV, or for at most 16 steps (twice, if those still gain over 30), in PBEsol from the ground state's orbitals, and then in each other functional from the last one's. That aims at the state which grows out of the ground state, though where the hole pulls an empty level down, electrons can drift into it. Charges are Bader's, from critic2, and count the hole's own. They're only a rough guide to a shift, since a hole makes its atom's basin swell, and the border between two atoms of one element moves easily. So a species' gain of Bader electrons overstates what the hole draws from the slab, most of all where its atom is bonded to the surface. A bond here is a distance within about 0.4 Å of the sum of two covalent radii.", "scale": "The calculation gives only differences, so each functional is made to match one measured line of each element, which no shift depends on: Zr 3d5/2 at 178.8 eV from the Fermi level in zirconium (as given by the X-Ray Data Booklet), with HSE06 made to match r²SCAN on ZrCl4 gas instead; N 1s at 405.52 eV in NH3 gas (as given by Jana and Herbert, 2023); C 1s at 290.84 eV in CH4 gas (as given by Wang and Chong, 2025); O 1s at 539.9 eV in H2O gas (as given by Ozaki et al., 2016); Si 2p3/2 at 107.1 eV in SiH4 gas (our estimate from the 107.3 eV that Ozaki et al., 2016 give for Si 2p, which we take for the doublet's centre). ", "known_errors": "Our lab check was on bare and ended faces of Si, Ge, diamond and SiC, small organic molecules on Si and Ge, and bare III–V faces. r²SCAN missed 31 measured shifts between two lines of one element in one sample by 0.12 eV on average, or 25% of their mean size (HSE06 by 0.12 eV and PBEsol by 0.14 eV), and by 0.6 at most, and had the right sign in 24 of the 25 of 0.2 eV or more. It missed 6 distances between lines of unlike elements by 0.17 eV on average, or 0.06% (HSE06 by 0.16 eV and PBEsol by 0.24 eV), and by 0.3 at most. In a change of those from one species or surface to another it missed by 0.23 eV, or 25% of the changes' mean size. That met our own marks. It had no case like this one, with such a species on this sort of substrate, so these values' errors may be larger. A transition metal's own line in a compound is less sure: r²SCAN missed 6 measured shifts of Ti, Cr, Fe and Co between gases by 0.45 eV on average, or 18% (HSE06 by 0.30 eV). The scale of Zr is set in a metallic crystal, and carries over to other materials less well. On such scales r²SCAN's binding energies of gases were off from measurements by -0.1 to +0.1 eV for Sn, -1.2 to -0.3 eV for Ti, -1.1 to -0.3 eV for Cr, +0.3 to +0.4 eV for Fe and +0.2 to +0.9 eV for Co (at most 0.3%), and no other element was tested. A distance between such a line and another element's has that error too, and shifts between like compounds should be surer. On the molecules by which we chose the PAW files, r²SCAN's shifts differed on average from those of all-electron PySCF, whose whole core relaxes, by 0.05 eV for Zr (2%; 4 molecules; 0.05 eV in the final-state part alone), 0.04 eV for N (1%; 8 molecules; 0.02 eV in the final-state part alone), 0.05 eV for C (1%; 10 molecules; 0.03 eV in the final-state part alone), 0.03 eV for O (2%; 8 molecules; 0.05 eV in the final-state part alone) and 0.18 eV for Si (7%; 6 molecules; 0.11 eV in the final-state part alone). In tests on a few insulators and semiconductors, a line moved by 0.03 eV on average and 0.16 at most with the holes twice as far apart, at the same coverage (21 holes, in PBEsol); by 0.03 eV on average and 0.10 at most with a thicker slab (9 holes, in PBEsol); by 0.01 eV on average and 0.08 at most with a finer k-mesh (15 holes, in PBEsol); by 0.03 eV on average and 0.13 at most with a cutoff of 600 eV and exact projectors (9 holes, in r²SCAN). Between our thin slabs of one compound, the distance of the substrate's own lines from each other varies by up to about 0.4 eV (0.7 in SrTiO₃). No shift of a surface species from a free molecule was checked against measurements, and such a one also has the error of the face's vacuum level. The lines are for this coverage, and include the field of the species in the other cells. In three PBEsol tests outside metals, a quarter of the coverage moved a line by 0.14 to 0.37 eV, or 14 to 27% of the species' change to the vacuum level. A line also depends on its structure: bonds 0.02 Å shorter moved one molecule's Hf 4f by 0.22 eV.", "substrate": {"about": "Its own lines are of a hole on one atom near the clean slab's middle, which is only 6 Å under its outermost atoms, moved by their initial-state shifts to the mean of that element's atoms there.", "binding_energy_eV": {"Si 2p3/2": {"r²SCAN": 105.33, "HSE06": 105.47, "PBEsol": 105.29}, "C 1s": {"r²SCAN": 287.65, "HSE06": 287.85, "PBEsol": 287.87}}, "electronic_permittivity_in_the_slab's_middle_in_r²SCAN": 6.7, "change_of_the_vacuum_level_from_the_clean_face's_in_r²SCAN_eV": -0.46}, "lines": [{"line": "Zr 3d5/2", "atom": "Zr1", "which_is": "Zr in Zr(NMe2)4, bonded to 4 N, and to O of the surface", "atoms_like_it_with_itself": 1, "bond_lengths_ang": {"N": [2.04, 2.08, 2.13, 2.14], "surface O": [2.57]}, "height_over_the_clean_face's_outermost_heavy_atom_ang": 2.6, "binding_energy_eV": {"r²SCAN": 185.34, "HSE06": 185.35, "PBEsol": 185.04}, "shifts": [{"from": "free Zr(NMe2)4's Zr bonded to 4 N", "eV": {"r²SCAN": 0.13, "HSE06": 0.13, "PBEsol": 0.11}, "initial-state_part_in_r²SCAN_eV": 1.11, "final-state_part_in_r²SCAN_eV": -0.98}], "in_r²SCAN": {"bader_charge_without_and_with_the_hole_e": [2.37, 2.27], "species'_gain_of_bader_electrons_with_the_hole": 0.14, "correction_for_the_hole's_images_already_included_eV": 4.15}}, {"line": "N 1s", "atom": "N2", "which_is": "N in Zr(NMe2)4, bonded to 2 C and Zr", "atoms_like_it_with_itself": 4, "bond_lengths_ang": {"C": [1.45, 1.46], "Zr": [2.13]}, "hydrogen_bonds": ["accepted from O, 1.66 Å from the H"], "height_over_the_clean_face's_outermost_heavy_atom_ang": 2.4, "binding_energy_eV": {"r²SCAN": 402.64, "HSE06": 402.69, "PBEsol": 402.8}, "shifts": [{"from": "free Zr(NMe2)4's N bonded to 2 C and Zr", "eV": {"r²SCAN": -0.21, "HSE06": -0.18, "PBEsol": -0.21}, "initial-state_part_in_r²SCAN_eV": 0.75, "final-state_part_in_r²SCAN_eV": -0.96}], "in_r²SCAN": {"bader_charge_without_and_with_the_hole_e": [-1.27, -1.2], "species'_gain_of_bader_electrons_with_the_hole": 0.13, "range_of_the_like_atoms'_initial-state_shifts_from_this_one_eV": [-0.35, 0.09], "correction_for_the_hole's_images_already_included_eV": 4.08}}, {"line": "C 1s", "atom": "C3", "which_is": "C in Zr(NMe2)4, bonded to 3 H and N", "atoms_like_it_with_itself": 8, "bond_lengths_ang": {"H": [1.09, 1.1, 1.1], "N": [1.45]}, "height_over_the_clean_face's_outermost_heavy_atom_ang": 2.7, "binding_energy_eV": {"r²SCAN": 290.28, "HSE06": 290.31, "PBEsol": 290.25}, "shifts": [{"from": "the substrate's own line", "eV": {"r²SCAN": 2.63, "HSE06": 2.46, "PBEsol": 2.38}, "initial-state_part_in_r²SCAN_eV": 0.87, "final-state_part_in_r²SCAN_eV": 1.76}, {"from": "free Zr(NMe2)4's C bonded to 3 H and N (the mean of 8 such atoms, at 290.89 eV in r²SCAN, which lie from 290.81 to 290.98)", "eV": {"r²SCAN": -0.61, "HSE06": -0.61, "PBEsol": -0.62}, "initial-state_part_in_r²SCAN_eV": 0.47, "final-state_part_in_r²SCAN_eV": -1.08}], "in_r²SCAN": {"bader_charge_without_and_with_the_hole_e": [0.33, -0.77], "species'_gain_of_bader_electrons_with_the_hole": 0.09, "range_of_the_like_atoms'_initial-state_shifts_from_this_one_eV": [-0.24, 0.26], "correction_for_the_hole's_images_already_included_eV": 4.08}}, {"line": "O 1s", "atom": "O4", "which_is": "surface O bonded to H and Si, and to Zr of the species", "atoms_like_it_with_itself": 1, "bond_lengths_ang": {"H": [0.99], "Si": [1.69], "species Zr": [2.57]}, "hydrogen_bonds": ["donated to O, 1.84 Å from the H"], "height_over_the_clean_face's_outermost_heavy_atom_ang": 0.1, "binding_energy_eV": {"r²SCAN": 536.86, "HSE06": 536.87, "PBEsol": 536.73}, "in_r²SCAN": {"bader_charge_without_and_with_the_hole_e": [-1.51, -0.92], "correction_for_the_hole's_images_already_included_eV": 3.74}}], "agreement_of_the_functionals": {"shifts_whose_sign_they_agree_on": 4, "shifts_whose_sign_they_disagree_on": 0, "their_mean_span": "0.07 eV, or 8% of the shifts' mean size"}, "clean_face's_top_atoms'_binding_energies_in_r²SCAN_eV": ["O bonded to H and Si, 0.0 Å deep: 536.83", "C bonded to 4 Si, 2.3 Å deep: 287.61"], "structure": {"about": "In Å, with z along the outward normal. The atoms with lines are numbered, and the rest of the species and the slab's nearest atoms follow.", "cell_ang": [[10.652, 0.0, 0.0], [-5.326, 9.225, 0.0], [0.0, 0.0, 28.0]], "atoms": ["Zr1 0.00 0.00 0.00", "N2 1.91 -0.90 -0.27", "C3 3.24 -0.41 0.05", "O4 -0.23 -0.24 -2.55", "C 1.27 0.61 2.77", "N 0.15 0.02 2.07", "C -0.73 -0.60 3.04", "H 0.95 1.39 3.48", "H 1.82 -0.14 3.36", "H 1.98 1.07 2.09", "H -0.20 -1.35 3.64", "H -1.56 -1.09 2.55", "H -1.14 0.14 3.75", "C 1.03 2.73 0.17", "N -0.23 2.12 -0.26", "C -1.34 2.97 0.14", "H 1.01 3.00 1.23", "H 1.88 2.05 0.00", "H 1.24 3.64 -0.41", "H -2.26 2.65 -0.34", "H -1.16 4.00 -0.18", "H -1.48 2.97 1.23", "C 1.75 -2.25 0.26", "H 0.72 -2.61 0.10", "H 1.96 -2.30 1.33", "H 2.40 -2.96 -0.27", "H 3.40 -0.31 1.14", "H 4.01 -1.12 -0.31", "H 3.43 0.55 -0.43", "C -2.03 -2.54 0.16", "N -1.69 -1.14 0.05", "C -2.84 -0.30 0.33", "H -1.18 -3.18 -0.12", "H -2.32 -2.80 1.19", "H -2.86 -2.80 -0.50", "H -2.56 0.76 0.34", "H -3.63 -0.41 -0.42", "H -3.28 -0.53 1.32", "H -1.07 -0.72 -2.36", "H -0.18 2.47 -1.79", "H 2.23 -1.26 -1.86", "Si -0.11 -0.14 -4.23", "H -3.46 -1.13 -2.28", "H 4.57 -0.72 -2.29", "H -0.82 -3.71 -2.25", "H 1.93 2.18 -2.33", "H -3.46 -4.26 -2.26", "H 1.85 -4.28 -2.22", "H -3.57 1.86 -2.26", "O -2.68 -1.57 -2.67", "O 2.65 1.58 -2.62", "O 0.18 2.95 -2.64", "O 2.81 -1.61 -2.62", "O -2.76 1.45 -2.61", "H 4.56 -3.64 -2.22", "O -0.02 -3.30 -2.61", "O 5.34 -0.23 -2.64", "O -2.64 -4.62 -2.64", "C -0.97 -1.68 -4.88", "H 4.51 2.46 -2.24", "O 2.66 -4.65 -2.61", "C -0.98 1.41 -4.85"]}, "run_times": ["the ground state of a slab in VASP, in PBEsol and then r²SCAN and then HSE06, with its answer to a field (169 atoms): 1,227 s on 16 vCPUs (Intel Xeon).", "a core hole of a slab in VASP, in PBEsol and then r²SCAN and then HSE06, 4 runs (169 atoms): 674 to 1,066 s each on 16 vCPUs (AMD EPYC, Intel Xeon)."]}